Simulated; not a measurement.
{"formula": "Ca6N3HI2", "space_group": "P-3m1", "property": "Bader charges", "method": {"name": "r²SCAN, with Bader's analysis of the density", "program": "our DFT code", "known_error": "In our tests on over 100 crystals, our DFT code's and VASP's mean charges of an element differed by 0.01 e in the median, and by about 0.3 e at most, in perchlorates, where our DFT code's match a calculation with all the electrons."}, "notes": ["A Bader charge is not an oxidation state: in a salt it's usually smaller, and in an alloy it also counts how the atoms share the space.", "Our own script averages the atoms' charges, and gives any maximum of the density on a bond between two like atoms of a non-metal or metalloid to those atoms.", "The values leave out spin–orbit coupling.", "The remaining notes are on the crystal's structure and ground state.", "The gap in r²SCAN is typically 20 to 30% too narrow, by our tests.", "With spin–orbit coupling a gap in r²SCAN is usually too narrow, so it needn't be nearer the real one than the gap without."], "values": {"mean_charges_e": {"Ca": 1.43, "N": -2.04, "H": -0.82, "I": -0.82}, "mean_basin_volumes_Å3": {"Ca": 13.9, "N": 22.4, "H": 16.9, "I": 39.2}}, "structure": {"cell": {"a": 3.737, "c": 20.302}, "sites": [["Ca", "2c", 0, 0, 0.3014], ["Ca", "2d", "1/3", "2/3", 0.0593], ["Ca", "2d", "1/3", "2/3", 0.5801], ["N", "1a", 0, 0, 0], ["N", "2d", "1/3", "2/3", 0.3607], ["H", "1b", 0, 0, 0.5], ["I", "2d", "1/3", "2/3", 0.8196]], "relaxed_in": "r²SCAN", "starting_structure": "a calculated one, made by putting other elements into a structure from the Materials Project or the Crystallography Open Database and relaxing it with the learned potential PET-OMat"}, "ground_state": {"method": "r²SCAN", "program": "our DFT code", "energy_above_hull_meV_per_atom": 18, "magnetic_order": "none"}, "run_times": {"this_property": ["Our DFT code, r²SCAN single point with Bader charges (12 atoms, 200 k-points): 19 s on 4 vCPUs (Intel Xeon)."]}}